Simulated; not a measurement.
{"formula": "CeY3Ru3", "space_group": "R3m", "property": "electric field gradients and quadrupole couplings", "method": {"name": "r²SCAN", "program": "dft", "known_error": "In our tests on 74 crystals, 83 quadrupole couplings of various elements lay typically 10% from the measured ones, and within 25% four times in five, though small ones can be far off."}, "notes": ["The gradients are for atoms at rest. Vzz is the tensor's principal value of largest size. A coupling is the size of eQVzz/h, for the isotope's tabulated quadrupole moment Q (Stone, IAEA, INDC(NDS)-0833, 2021).", "Spin–orbit coupling is left out, which can move the gradients at and beside Ce. In our tests it moved some heavy elements' by next to nothing, and Bi's in Bi₂Se₃ by over half.", "The remaining notes are on the crystal's structure and ground state.", "r²SCAN leaves the 4f electron of trivalent Ce at the Fermi level, which can make an insulator a metal. A partly filled 4f shell has several states in r²SCAN, and a calculation can end in one that is up to 0.1 eV per atom above the lowest."], "caution": "Some of these results are doubtful; see the notes after them.", "structure": {"cell": {"a": 9.41, "c": 6}, "sites": [["Ce", "3a", 0, 0, 0], ["Y", "9b", 0.1369, 0.8631, 0.4617], ["Ru", "9b", 0.1552, 0.8448, 0.9464]], "relaxed_in": "r²SCAN", "starting_structure": "a calculated one from the Alexandria database"}, "values": {"sites": {"Ce": {"Vzz_1e21_V_per_m2": null}, "Y": {"Vzz_1e21_V_per_m2": 7.93, "asymmetry": 0.43}, "Ru": {"Vzz_1e21_V_per_m2": 11.6, "asymmetry": 0.29, "Vzz_axis": "at 16° to its shortest bond (to Ce)", "isotope": "101Ru", "quadrupole_coupling_size_MHz": 129, "highest_NQR_line_MHz": 38.2}}}, "ground_state": {"method": "r²SCAN", "program": "dft", "energy_above_hull_meV_per_atom": 18, "magnetic_order": "none"}, "notes_on_the_results": {"notes": ["In 10²¹ V/m², Vzz comes out as −14.9 (asymmetry 0.00) at Ce. That isn't given as a value, since the f shell may be partly filled, and this calculation can't be relied on for which of its orbitals are filled.", "By Löwdin's projections, Ru's d orbitals hold 7.50 electrons, and dxy + dx²−y² − (dxz + dyz)/2 − dz² is +0.02, with z along the axis of Vzz. These counts move charge from anions to cations, so they compare only between sites with like neighbours, and to about 0.03 electron. A positive imbalance makes Vzz more positive, but uneven p orbitals, which aren't counted, often outweigh it.", "At Y, a coarser mesh of k-points may change the gradient by up to a quarter, or by 0.04 × 10²¹ V/m² where it is small.", "The remaining notes are on the crystal's structure and ground state.", "Another structure of this formula, one built by analogy with a form of Y₃Ru₃Al, in space group Cmcm, lies 9 meV per atom below the crystal."]}, "run_times": {"this_property": ["r²SCAN single point with electric field gradients (7 atoms, 14×14×14 k-mesh): 65 s on 16 vCPUs (Intel Xeon).", "r²SCAN single point with electric field gradients (7 atoms, 11×11×11 k-mesh): 2.5 min on 4 vCPUs (Intel Xeon).", "r²SCAN single point (7 atoms, 9×9×9 k-mesh): 1.9 min on 4 vCPUs (Intel Xeon).", "Together these used 35 vCPU-minutes."]}}